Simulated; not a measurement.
{"property": "capture of carriers at a defect's level", "host": "wurtzite GaN", "formula": "GaN", "space_group": "P6_3mc", "defect": "Li on a site of Ga next to Zn on a site of Ga", "symbol": "Li_Ga–Zn_Ga", "level": "(+1/0)", "series": ["Capture at the levels of Li_Ga–Zn_Ga in wurtzite GaN", "Capture at the (+1/0) level of Li_Ga in wurtzite GaN, alone and with a neighbouring defect", "Capture at the (+1/0) level of Zn_Ga in wurtzite GaN, alone and with a neighbouring defect"], "method": "Every value is calculated by DFT, and not measured, in our plane-wave PAW DFT code. Each is under its method's name: the screened hybrid HSE06; DD-r²SCAN, which is r²SCAN with a share of 1/ε∞ = 0.184 of unscreened exact exchange; the middle-range hybrid HISS; or plain r²SCAN, whose gap is too narrow. The cell has 156 sites, on r²SCAN's lattice, with one mean-value k-point and smooth cutoffs centred on 480 eV (HSE06 and HISS) and 510 eV (DD-r²SCAN and r²SCAN). Each charge's start came from a search of many sites, shapes and spins in r²SCAN and HSE06, on an earlier build. HSE06 relaxed those starts. To find two states that a downhill path joins, one charge's structure is then given the other charge and relaxed. Each method relaxed both states at those spins, and followed each along the line through the minima, with closed shells kept unpolarised. Lower electronic states were searched for at both minima's structures, and not at the other points. The points take a looser SCF tolerance than the default, which moved a test's energy by under 0.2 meV. Where the carrier leaves its orbital on the defect, the difference of the two curves is extended as a straight line. Levels have Kumagai and Oba's correction (Phys. Rev. B 89, 195205), and count from that method's own band edges. The ions beyond the cell are added, as a second vibration that a point charge displaces, to the relaxation energies, Huang–Rhys factors, light, barriers and cross-sections. Cross-sections follow Alkauskas, Yan and Van de Walle (Phys. Rev. B 90, 075202), on each method's anharmonic curves. All take HSE06's electron–phonon coupling with the bands within 26 meV of the edge, uncorrected for the cell's charge, and a point charge's Sommerfeld factor at HSE06's harmonic mean mass. That analysis is by our own code. There is no spin–orbit coupling, dispersion term, vibrational entropy or narrowing of the gap by vibrations.", "lab_check": {"result": "This kind missed most of the marks that were set before it was compared with measurements. Only its levels passed. The figures are HSE06's, mostly for Si, Ge and GaN, and no gate oxide or silicon nitride was checked.", "levels": "Passed in HSE06 and DD-r²SCAN, and missed in the other two. 55 of 57 were found, and missed by 0.13 eV on average (10% of the gap), and by up to 0.67. DD-r²SCAN's missed by 0.13, HISS's by 0.18 and r²SCAN's by 0.28. Differences within a host missed by 0.14 eV, which is 90% of their mean size, though those over 0.2 eV had the right sign in 93% of pairs. The only three in oxides (Ga₂O₃ and ZnO) were all about 0.4 eV too shallow (34 to 71% of their depth). HSE06's gaps of GaN and AlN are 8% too narrow, and the other hybrids' 5 to 16% too wide. Oxides' gaps may be further off.", "relaxation_energies": "Missed. 20 were too large by 0.17 eV on average (53% of the measured mean), as an offset and not a factor, and the other hybrids' were larger still. In GaN about 0.07 eV of that comes from how the measured ones are defined. Changes within a host were good to 28%, and those over 0.1 eV had the right sign in 96% of pairs. Ten phonon energies were 37% too low, largely as they leave out the ions beyond the cell.", "light": "Missed. All 16 energies were too low, by 0.45 eV on average (17%; DD-r²SCAN's missed by 12% and HISS's by 11%) and by up to 1.3 in ZnO, though changes over 0.2 eV within a host all had the right sign. Ten widths in GaN were within 11% on average, but their order was unreliable.", "cross_sections": "Missed badly. 30 of 44 got a value. The 16 that release under three times their relaxation energy were off by a median factor of 10, and by up to 10⁵. The other 14 were off by a median factor of about 6,000, and by up to 10¹⁰ or more, nearly all too low, as were all 7 at attractive centres.", "barriers": "Missed. The cross-sections' own had a value for only 11, which missed by 0.02 eV on average, or as much as their size. Of the 16 classical barriers on the curves, 8 were under 0.1 eV, and the rest were 0.12 to 2.3 eV. So a high barrier or a small cross-section here doesn't show that the real capture is slow."}, "known_error": "A random sample, of 69 levels of 25 defects, was repeated in HSE06 in a cell about twice as large, at one k-point. In gaps over 2 eV the levels moved by 0.3% of the gap on average, the relaxation energies by 1.5% of their mean and the barriers by 5% of theirs. In narrower gaps those were 1.3%, 7% and 27%, the last mostly in a few cases. Cross-sections typically moved under twofold, but at worst by over 10⁵ (in Ge). By the later, fuller set of those repeats, about one in nine distances between the minima, and one in seven Huang–Rhys factors, moved by 10% or more. Searching 26 crossings in all coordinates changed their barriers by about 20% of their mean, and lowered 5 by over 0.1 eV. In a small cell, VASP's HSE06 repeated 172 sums of the two relaxation energies to 0.3% of their mean in the wider gaps, and to 0.5% in the narrower. In one more it ended in another electronic state, and was 55% higher. A barrier that rests on an extended curve is rough. Searching 61 defects again, with three times the random moves, found a lower state at 7 of their 183 stable charges (4%).", "definitions": "Q is the mass-weighted distance along the straight line from the higher charge's minimum (x = 0) to the lower's (x = 1). A charge's relaxation energy is its energy at the other's structure above its own minimum. Its phonon energy is from the cell's curvature along Q about that minimum, and its Huang–Rhys factor counts the phonons in its relaxation. A barrier on the curves is the least classical energy at which the two states meet, with the carrier at its band's edge. Tunnelling or a crossing off the line can make a real activation energy far lower, and a repulsive centre's field adds to it. Marcus's is (released − λ)²/4λ, for the mean relaxation energy λ, where the two are within twofold. A capture is inverted if it releases more than the final charge's relaxation energy. Light's energies are vertical ones, between the level and that band's edge. They're given where they lie in the gap and both charges keep the carrier on the defect, and don't show that it glows. A width is at half height, for a Gaussian. It takes one vibration along the line for all those in the cell, and so is narrower than they would give wherever soft and stiff ones both take part. A cross-section is for direct capture by many phonons alone, into one final structure, and is the coefficient over √(3kT/m), with the density-of-states mass. It leaves out capture through excited or hydrogen-like states, other vibrations, Auger capture and light, so a real one can be far larger. The carrier is taken to be in its band, though many oxides trap holes by themselves. A host's atom between the sites, with an empty site beside it, has sometimes just swung aside by about 1 Å, with its bonds whole. A small v is a vacancy.", "notes_with_values_in_HSE06_unless_they_name_another_method": ["Some of these results are doubtful; see the notes after them."], "band_gap_eV": {"HSE06": 3.21, "DD-r²SCAN": 3.69, "HISS": 4.06, "r²SCAN": 2.36}, "level_above_valence_band_eV": {"HSE06": 0.59, "DD-r²SCAN": 0.83, "HISS": 0.94, "r²SCAN": 0.07}, "distance_between_the_minima_u½Å": {"HSE06": 2.1, "DD-r²SCAN": 2.11, "HISS": 2.22, "r²SCAN": 1.92}, "longest_move_of_an_atom_Å": {"HSE06": 0.12, "DD-r²SCAN": 0.12, "HISS": 0.14, "r²SCAN": 0.11}, "part_of_each_relaxation_energy_from_ions_beyond_the_cell_eV": 0.14, "states": [{"charge": 1, "net_spin_μB": 2, "structure_in_HSE06": "One N lies between the sites, with 1 N at 1.26 Å, 1 Li at 1.97 Å and 2 Ga at 2.16 to 2.20 Å. One Li lies 0.42 Å from a 4-fold site of Ga, with 4 N at 1.86 to 2.02 Å. One Zn lies 0.33 Å from a 4-fold site of Ga, with 3 N at 1.94 to 1.95 Å. A 4-fold site of N is empty, 1.06 Å from the N, 2.18 Å from the Li and 2.27 Å from the Zn. Of the host's other atoms, these have drawn apart: N–Ga from 1.95 to 3.28 Å.", "relaxation_is_a_rough_one_from_an_extended_curve_in": "HSE06 and r²SCAN", "relaxation_energy_eV": {"HSE06": 0.89, "DD-r²SCAN": 0.88, "HISS": 1.05, "r²SCAN": 0.68}, "phonon_energy_meV": {"HSE06": 38, "DD-r²SCAN": 39, "HISS": 39, "r²SCAN": 37}, "Huang_Rhys_factor": {"HSE06": 21.0, "DD-r²SCAN": 21.0, "HISS": 25.0, "r²SCAN": 16.0}}, {"charge": 0, "net_spin_μB": 1, "structure_in_HSE06": "One N lies between the sites, with 1 N at 1.37 Å, 1 Li at 1.99 Å and 2 Ga at 2.00 to 2.01 Å. One Li lies 0.34 Å from a 4-fold site of Ga, with 4 N at 1.89 to 2.03 Å. One Zn lies 0.31 Å from a 4-fold site of Ga, with 3 N at 1.94 to 1.95 Å. A 4-fold site of N is empty, 1.02 Å from the N, 2.12 Å from the Li and 2.25 Å from the Zn. Of the host's other atoms, these have drawn apart: N–Ga from 1.95 to 3.27 Å.", "relaxation_energy_eV": {"HSE06": 1.02, "DD-r²SCAN": 1.04, "HISS": 1.16, "r²SCAN": 0.87}, "phonon_energy_meV": {"HSE06": 43, "DD-r²SCAN": 43, "HISS": 44, "r²SCAN": 42}, "Huang_Rhys_factor": {"HSE06": 22.0, "DD-r²SCAN": 22.0, "HISS": 25.0, "r²SCAN": 19.0}}], "electron_capture": {"reaction": "Li_Ga–Zn_Ga(+1) + e⁻ → Li_Ga–Zn_Ga(0)", "centre": "attractive", "energy_released_eV": {"HSE06": 2.62, "DD-r²SCAN": 2.86, "HISS": 3.12, "r²SCAN": 2.3}, "Marcus's_barrier_eV": {"HSE06": 0.73, "DD-r²SCAN": 0.94, "HISS": 0.92, "r²SCAN": 0.75}, "emitted_light_eV": {"HSE06": 1.6, "DD-r²SCAN": 1.82, "HISS": 1.96, "r²SCAN": 1.43}, "its_width_at_0_K_eV": {"HSE06": 0.51, "DD-r²SCAN": 0.52, "HISS": 0.54, "r²SCAN": 0.49}, "doubts_on_the_cross_section": "The coupling along the line is very weak, as it is where symmetry forbids it, so other vibrations, or a band just past the edge, may carry the capture. An attractive centre often captures much faster through its hydrogen-like states.", "direct_multiphonon_cross_section_at_300_K_cm²": {"HSE06": "under 1e-24", "DD-r²SCAN": "under 1e-24", "HISS": "under 1e-24", "r²SCAN": 5.3e-24}, "in_HSE06": {"coupling_eV_per_u½Å": 0.0005, "coupling_taken_at": "Li_Ga–Zn_Ga(+1)", "Sommerfeld_factor_at_300_K": 7.4}}, "hole_capture": {"reaction": "Li_Ga–Zn_Ga(0) + h⁺ → Li_Ga–Zn_Ga(+1)", "centre": "neutral", "energy_released_eV": {"HSE06": 0.59, "DD-r²SCAN": 0.83, "HISS": 0.94, "r²SCAN": 0.07}, "barrier_rests_on_an_extended_curve_in": "HSE06, DD-r²SCAN and r²SCAN", "barrier_on_the_curves_eV": {"HSE06": 0.03, "DD-r²SCAN": 0.0, "HISS": 0.0}, "Marcus's_barrier_eV": {"HSE06": 0.03, "DD-r²SCAN": 0.0, "HISS": 0.01, "r²SCAN": 0.16}, "absorbed_light_that_frees_the_carrier_eV": {"HSE06": 1.61, "DD-r²SCAN": 1.87, "HISS": 2.1, "r²SCAN": 0.94}, "direct_multiphonon_cross_section_at_300_K_cm²": {"HSE06": 3.6e-16, "DD-r²SCAN": 9.6e-16, "HISS": 1e-15, "r²SCAN": 2.1e-18}, "its_range_among_the_hybrids_in_decades": 0.4, "in_HSE06": {"coupling_eV_per_u½Å": 0.0092, "coupling_taken_at": "Li_Ga–Zn_Ga(+1)", "Sommerfeld_factor_at_300_K": 1.0, "coefficient_at_300_K_cm³_per_s": 3.6e-09, "cross_section_cm²": {"150 K": 4.7e-16, "450 K": 3.1e-16}, "its_activation_energy_near_300_K_eV": -0.01}}, "agreement_between_methods": {"the_level_lies": {"in the gap's lower half": "HSE06, DD-r²SCAN, HISS and r²SCAN"}, "the_lower_barrier_on_the_curves_is": {"the hole's": "HSE06, DD-r²SCAN, HISS and r²SCAN"}, "the_electron's_capture_is": {"inverted": "HSE06, DD-r²SCAN, HISS and r²SCAN"}, "the_hole's_capture_is": {"not inverted": "HSE06, DD-r²SCAN, HISS and r²SCAN"}, "range_of_λ_among_the_hybrids_as_percent_of_its_mean": 15}, "atoms_in_HSE06": {"orbital_that_takes_the_carrier": "By Löwdin's projections at x = 0.5 and one k-point, which can make like atoms differ, it has 28% on N1 (mostly p), 25% on N2 (mostly p), 6% on Ga1 (mostly p), 5% on Ga3 (mostly p), 5% on Ga2 (mostly p) and 5% on Ga4 (mostly p), and 4% on the half of the atoms that is furthest from the defect.", "bonds_and_near_distances_that_change_most_Å_from_+1_to_0": ["Ga2–N1 2.196 → 2.007", "Ga4–N2 2.168 → 2.004", "N1–Ga1 2.158 → 2.004", "Ga3–N2 2.132 → 1.999", "N1–N2 1.263 → 1.367", "Ga2–N8 1.908 → 1.949"], "columns": "atom | place at x = 0, in Å from the defect's middle | move to x = 1, in Å | moments at x = 0 and 1, in μB | Bader charges likewise", "nearest_atoms": ["Li1 | -1.37 0.75 0.52 | -0.01 -0.07 -0.06 | 0.04 0.03 | 0.86 0.86", "Zn1 | 2.01 0.58 0.40 | -0.01 -0.01 -0.01 | 0.01 0.01 | 1.07 1.07", "N1 | -0.82 -0.81 -0.56 | 0.07 -0.06 -0.06 | 0.71 0.39 | -0.68 -0.91", "N2 | -2.08 -0.81 -0.56 | -0.03 -0.06 -0.06 | 0.66 0.38 | -0.71 -0.93", "N3 | -1.41 2.37 -0.40 | 0.00 -0.01 0.00 | 0.01 0.00 | -1.76 -1.75", "N4 | -1.42 0.43 2.36 | 0.00 -0.01 -0.02 | 0.01 0.01 | -1.76 -1.75", "N5 | 1.75 2.33 -0.39 | 0.00 0.00 0.00 | 0.00 0.00 | -1.66 -1.66", "N6 | 1.76 0.40 2.32 | 0.00 0.00 0.00 | 0.00 0.00 | -1.66 -1.66", "N7 | 3.40 -0.55 -0.38 | 0.00 0.00 0.00 | 0.00 0.00 | -1.66 -1.66", "Ga1 | 0.11 -2.55 0.33 | -0.04 0.09 -0.03 | 0.07 0.02 | 1.67 1.67", "Ga2 | 0.12 -0.52 -2.52 | -0.04 0.02 0.11 | 0.07 0.02 | 1.67 1.67", "Ga3 | -2.94 -2.55 0.32 | 0.04 0.08 -0.03 | 0.07 0.02 | 1.67 1.66", "Ga4 | -2.94 -0.53 -2.53 | 0.04 0.02 0.11 | 0.07 0.02 | 1.67 1.67", "N8 | 0.16 -2.37 -2.97 | 0.00 0.01 -0.01 | 0.03 0.02 | -1.68 -1.68"]}, "curves_in_HSE06": {"columns": "x | Q in u½Å | the cell's energy in eV above its own minimum, of Li_Ga–Zn_Ga(+1) | of Li_Ga–Zn_Ga(0). Brackets mark a point that the curve leaves out, as one charge's electrons are changing their state there or before it, and a dash one that wasn't obtained.", "points": ["-1.78 | -3.74 | 2.617 | (5.643)", "-1.32 | -2.78 | 1.409 | 4.266", "-0.87 | -1.84 | 0.605 | 2.863", "-0.43 | -0.90 | 0.144 | 1.721", "0.00 | 0.00 | 0.000 | 0.876", "0.25 | 0.53 | 0.048 | 0.504", "0.50 | 1.05 | 0.189 | 0.230", "0.75 | 1.58 | 0.418 | 0.059", "1.00 | 2.10 | (0.704) | 0.000", "1.39 | 2.92 | (0.886) | 0.152", "1.77 | 3.71 | – | 0.616", "2.14 | 4.50 | – | 1.416", "2.52 | 5.29 | – | 2.617"]}, "host_crystal": {"primitive_cell_Å": ["3.1839 0.0000 0.0000", "-1.5920 2.7574 0.0000", "0.0000 0.0000 5.1846"], "supercell_matrix": [[3, -1, 1], [-2, -3, 2], [1, -2, -2]], "nearest_image_Å": 12.6, "means_over_directions_in_r²SCAN": {"optical_permittivity": 5.43, "static_permittivity": 9.95, "mean_longitudinal_optical_phonon_meV": 91}, "masses_of_one_band_and_valley_in_HSE06": {"electron": {"density_of_states": 0.2, "harmonic_mean": 0.2}, "hole": {"density_of_states": 1.4, "harmonic_mean": 0.51}}}, "notes_on_the_results": {"notes_with_values_in_HSE06_unless_they_name_another_method": ["In r²SCAN the search's lowest Li_Ga–Zn_Ga(0) had a net spin of 3 μB, but that method's values here are at HSE06's spin.", "In DD-r²SCAN the carrier changes its orbital on the defect between the minima. The curves keep to one orbital, so barriers beyond that change are less sure."]}, "run_times": ["HSE06 relaxation and search for lower electronic states in our DFT code, 3 runs (156 atoms): 26 to 41 s each on one H100.", "HSE06 in our DFT code: both charges' relaxations, the points of both curves, and the searches for lower electronic states (156 atoms): 248 s on one H100.", "HSE06 relaxation of the perfect supercell, and band edges in the primitive cell, in our DFT code (156 atoms): 19 s on one H200.", "HSE06 electron–phonon couplings with the band edges in our DFT code (156 atoms): 144 s on one H100.", "DD-r²SCAN in our DFT code: both charges' relaxations, the points of both curves, and the searches for lower electronic states (156 atoms): 238 s on one H100.", "DD-r²SCAN relaxation of the perfect supercell, and band edges in the primitive cell, in our DFT code (156 atoms): 17 s on one H200.", "HISS in our DFT code: both charges' relaxations, the points of both curves, and the searches for lower electronic states (156 atoms): 380 s on one H100.", "HISS relaxation of the perfect supercell, and band edges in the primitive cell, in our DFT code (156 atoms): 28 s on one H200.", "r²SCAN in our DFT code: both charges' relaxations, the points of both curves, and the searches for lower electronic states (156 atoms): 1,097 s on 32 vCPUs (Intel Xeon 6975P-C).", "r²SCAN relaxation of the perfect supercell, and band edges in the primitive cell, in our DFT code (156 atoms): 12 s on one H200."]}